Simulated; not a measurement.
{"reaction": "TiCl3(NC4H8) → TiCl3 + NC4H8", "what": "Loss of NC4H8 from trichloro(pyrrolidino)titanium as a radical, in the gas", "ligands": {"NC4H8": "pyrrolidino"}, "about": "Each species is calculated as one uncharged molecule in vacuum, in its lowest form found, whatever its form in a real solid, liquid or vapour. Molecules are chosen to fill series, and some have never been made.", "series": ["Loss of NC4H8 from MCl3(NC4H8) as a radical, in the gas", "Loss of X from TiCl3X as a radical, in the gas"], "method": {"program": "The DFT code, in Gaussian basis sets, with all electrons and scalar relativity (X2C).", "structures": "Shapes, conformers and spins were searched with the learned potential OrbMol-v2. The lowest few of each spin were then relaxed in PBE0-D3(BJ), which also gave the harmonic vibrations. That used x2c-TZVPPall on C and H, and the energies' basis on other atoms.", "energies": "Single points on those structures, each with a search for lower electronic states, in x2c-TZVPPall (quadruple zeta from K on) with added diffuse functions, and with no counterpoise correction. Open shells are unrestricted, and so is a singlet where that lowers it. Each species has the spin that is lowest in ωB97M-V, which is the main method. ωB97M(2) is a double hybrid. Its second-order term can fail badly for a partly filled d shell, above all in the first row.", "CCSD(T)": "On restricted Hartree–Fock orbitals, in x2c-TZVPPall, plus MP2's change on going to x2c-QZVPPall with added diffuse functions. Hf to Hg instead have cc-pwCVTZ-PP and cc-pwCVQZ-PP, with core potentials. The valence is correlated, with any shells just under it, and the rest is frozen. It isn't extrapolated to a complete basis.", "thermal_terms": "An ideal gas at 1 bar, of rigid rotors with PBE0-D3(BJ)'s unscaled harmonic vibrations. The entropy of modes under about 100 cm⁻¹ is damped by Grimme's formula. Only one conformer counts, so entropies and free energies of floppy molecules are rough. All the methods share these terms, and the spin–orbit shift.", "charges_and_bond_orders": "Intrinsic charges and spin populations come from the DFT code's own form of intrinsic atomic orbitals, and bond orders are Wiberg–Mayer indices in similar orbitals.", "spin_orbit_coupling": "Only degenerate radicals' first-order lowering is counted, from their PBE0 orbitals, or for a free atom from the DFT code's built-in PBE atom."}, "check_against_measurements": "This reaction counts as unchecked, as the check had too few cases like it. On 30 measured transition metals' bond enthalpies (nearly all to F, Cl or methyl, and none of them to Zr or Hf), ωB97M-V is off by a mean of 18 kJ/mol (4.8%), and passes the marks that were set beforehand.", "check_of_the_search": "Of 139 random reactions that were searched again, with 2.5 times the effort and other random starts, 0 of 263 species and 2 of 32 saddles came out over 4 kJ/mol lower. The largest fall in a barrier was 41 kJ/mol (13%). The reaction enthalpies moved by a mean of 0.1 kJ/mol (0.04%). That leaves out 1 whose repeat hadn't ended.", "doubts": ["Some of these results are doubtful; see the notes after them."], "products_less_reactants": {"enthalpy_at_298_K_kJ_per_mol": {"ωB97M-V": 278.6, "PBE0-D3(BJ)": 286.8, "r²SCAN-D4": 305.8, "ωB97M(2)": 315.9, "CCSD(T)": 321.1}, "agreement": "The 5 values agree on its sign. They span 43 kJ/mol, or 15% of ωB97M-V's.", "its_parts_kJ_per_mol": {"ωB97M-V electronic energy": 290.2, "spin–orbit shift": 0.0, "PBE0-D3(BJ) zero-point energy": -11.8, "heating to 298 K": 0.1}, "PBE0-D3(BJ)_entropy_at_298_K_J_per_mol_K": 174, "ωB97M-V_Gibbs_energy_at_1_bar_kJ_per_mol": {"298 K": 227, "500 K": 189, "700 K": 152}, "D3(BJ)_dispersion's_part_of_PBE0's_value_kJ_per_mol": 20.0}, "the_broken_bond_in_PBE0-D3(BJ)": {"ligand": "NC4H8", "distances_Å": {"Ti–N": 1.82}, "bond_order": 1.24, "relaxed_force_constant_N_per_m": 395, "ligand's_intrinsic_charge_e": -0.07, "ligand's_Bader_charge_e": -0.29, "electronic_energy_to_part_the_unrelaxed_fragments_kJ_per_mol": 328, "their_relaxation_afterwards_kJ_per_mol": {"the rest": -20, "the ligand": -10}}, "ceilings_on_the_rate": {"method": "A rough ceiling, as no path was searched: the equilibrium constant, times the rate at which the two products would rejoin if every collision of hard spheres 5 Å across did so, and at most kT/h. A barrier to rejoining, a change of spin or the need to line up makes the real rate lower, perhaps by powers of ten. It's the forward rate alone, in the high-pressure limit, so a small molecule at a reactor's pressure can be far slower, and a surface far faster. The rates aren't checked against measurements, and an error of 10 kJ/mol changes one 8-fold at 300 °C. The methods share their entropies, whose error can be tenfold too, and isn't in the spread.", "200 °C": {"log10_of_the_rate_per_s": {"ωB97M-V": -11.7, "PBE0-D3(BJ)": -12.6, "r²SCAN-D4": -14.7, "ωB97M(2)": -15.8, "CCSD(T)": -16.4}, "spread_across_methods_in_powers_of_ten": 4.7, "in_ωB97M-V": {"set_by": "the products' parting", "ΔH_kJ_per_mol": 277, "log10_of_the_prefactor_of_exp(−ΔH/RT)_per_s": 18.8}}, "300 °C": {"log10_of_the_rate_per_s": {"ωB97M-V": -6.3, "PBE0-D3(BJ)": -7.1, "r²SCAN-D4": -8.8, "ωB97M(2)": -9.7, "CCSD(T)": -10.2}, "spread_across_methods_in_powers_of_ten": 3.9, "in_ωB97M-V": {"set_by": "the products' parting", "ΔH_kJ_per_mol": 276, "log10_of_the_prefactor_of_exp(−ΔH/RT)_per_s": 18.8}}, "400 °C": {"log10_of_the_rate_per_s": {"ωB97M-V": -2.5, "PBE0-D3(BJ)": -3.2, "r²SCAN-D4": -4.6, "ωB97M(2)": -5.4, "CCSD(T)": -5.8}, "spread_across_methods_in_powers_of_ten": 3.3, "in_ωB97M-V": {"set_by": "the products' parting", "ΔH_kJ_per_mol": 274, "log10_of_the_prefactor_of_exp(−ΔH/RT)_per_s": 18.8}}}, "species": [{"species": "TiCl3(NC4H8)", "name": "trichloro(pyrrolidino)titanium", "formula": "C4H8Cl3NTi", "spin": "singlet", "starts_relaxed": {"by the learned potential": 16, "by DFT, until clearly higher": 2}, "in_PBE0-D3(BJ)": {"bonds_to_the_centre": [{"ligand": "Cl", "count": 2, "distances_Å": {"Ti–Cl": 2.208}, "bond_order": 0.92, "relaxed_force_constant_N_per_m": 230, "ligand's_intrinsic_charge_e": -0.4}, {"ligand": "Cl", "count": 1, "distances_Å": {"Ti–Cl": 2.192}, "bond_order": 1.0, "relaxed_force_constant_N_per_m": 240, "ligand's_intrinsic_charge_e": -0.37}, {"ligand": "NC4H8", "count": 1, "distances_Å": {"Ti–N": 1.82}, "bond_order": 1.24, "relaxed_force_constant_N_per_m": 395, "ligand's_intrinsic_charge_e": -0.07}], "angles_degrees": {"Cl–Ti–Cl": [110, 112, 115], "Cl–Ti–N": [106, 107]}, "centre's_charge_e": {"intrinsic": 1.23, "Bader": 2.06}, "dipole_moment_D": 4.66, "highest_filled_level_eV": -7.41, "orbital_gap_eV": 4.67, "zero_point_energy_kJ_per_mol": 324.4, "entropy_at_298_K_J_per_mol_K": 459, "strongest_harmonic_infrared_bands_[cm⁻¹,km/mol]": [[434, 75], [481, 149], [500, 138], [1021, 93], [1072, 63]], "atoms_Å": "Ti 0.000 0.000 0.000; Cl -1.238 -0.869 -1.608; Cl 2.113 0.055 -0.613; Cl -0.789 1.915 0.716; C -0.627 -2.395 3.356; C -0.261 -3.360 2.236; C 0.552 -2.477 1.302; N -0.099 -1.163 1.396; C -0.930 -1.101 2.606; H -1.471 -2.727 3.959; H 0.228 -2.251 4.021; H -1.161 -3.713 1.727; H 0.302 -4.229 2.576; H 1.591 -2.396 1.638; H 0.564 -2.837 0.271; H -1.986 -1.054 2.323; H -0.702 -0.204 3.183"}}, {"species": "TiCl3", "name": "titanium trichloride", "formula": "Cl3Ti", "spin": "doublet", "⟨S²⟩_in_ωB97M-V": 0.753, "starts_relaxed": {"by the learned potential": 16, "by DFT, until clearly higher": 5}, "in_PBE0-D3(BJ)": {"bonds_to_the_centre": [{"ligand": "Cl", "count": 3, "distances_Å": {"Ti–Cl": 2.19}, "bond_order": 0.99, "relaxed_force_constant_N_per_m": 248, "ligand's_intrinsic_charge_e": -0.4}], "angles_degrees": {"Cl–Ti–Cl": [120]}, "centre's_charge_e": {"intrinsic": 1.18, "Bader": 1.81}, "centre's_intrinsic_spin_population": 1.08, "dipole_moment_D": 0.0, "highest_filled_level_eV": -7.67, "orbital_gap_eV": 4.49, "zero_point_energy_kJ_per_mol": 9.9, "entropy_at_298_K_J_per_mol_K": 333, "strongest_harmonic_infrared_bands_[cm⁻¹,km/mol]": [[503, 340]], "atoms_Å": "Ti 0.000 0.000 0.000; Cl 0.498 -2.129 0.122; Cl -1.982 0.623 -0.694; Cl 1.484 1.506 0.572"}}, {"species": "NC4H8", "name": "the neutral radical of the pyrrolidino ligand", "formula": "C4H8N", "smiles": "C1CC[N]C1", "spin": "doublet", "⟨S²⟩_in_ωB97M-V": 0.754}], "notes_on_the_results": {"doubts": ["ωB97M-V's reaction energy is 43 kJ/mol below CCSD(T)'s 333 (both electronic), so the main value is unsure."]}, "run_times": ["search over shapes, conformers and spins, with the learned potential OrbMol-v2, 3 runs (4 to 17 atoms): 17 to 76 s each on 4 vCPUs (AMD EPYC).", "PBE0-D3(BJ) relaxations and vibrations, in the DFT code (17 atoms): 491 s on 8 vCPUs (AMD EPYC).", "single points in four functionals, with PBE0's charges and bond orders, in the DFT code (17 atoms): 174 s on 8 vCPUs (AMD EPYC).", "PBE0-D3(BJ) relaxations and vibrations, in the DFT code, 2 runs (4 to 13 atoms): 39 to 280 s each on 4 vCPUs (AMD EPYC).", "single points in four functionals, with PBE0's charges and bond orders, in the DFT code, 2 runs (4 to 13 atoms): 59 to 62 s each on 4 vCPUs (AMD EPYC).", "CCSD(T) in a triple-zeta basis, and MP2 in a quadruple-zeta one, in the DFT code (17 atoms): 371 s on 32 vCPUs (AMD EPYC).", "CCSD(T) in a triple-zeta basis, and MP2 in a quadruple-zeta one, in the DFT code (4 atoms): 104 s on 8 vCPUs (AMD EPYC).", "CCSD(T) in a triple-zeta basis, and MP2 in a quadruple-zeta one, in the DFT code (13 atoms): 80 s on 16 vCPUs (AMD EPYC).", "PBE0-D3(BJ) single points of the two unrelaxed fragments, in the DFT code (4 atoms): 13 s on 4 vCPUs (AMD EPYC)."]}